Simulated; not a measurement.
{"formula": "GaPoBr", "space_group": "P2_1/c", "property": "point defect", "of": {"defect": "Mg on Ga's site"}, "method": {"name": "DD-RSH-CAM supercell at one k-point, with the atoms held where r²SCAN+rVV10 left them after a search in PBEsol, and corrected for its size", "program": "VASP 6.6.1, with our DFT code for the band gap and the permittivities, and pydefect 0.10.1 for the correction", "known_error": "Four deep acceptors' levels were 0.4 to 1.2 eV deeper than measured."}, "notes": ["Charges from +1 to −1 were calculated, in a supercell of 48 atoms whose images lie 11.0 Å apart. There, at one mean-value k-point, away from Γ, VASP relaxed ten defect structures with PBEsol, and then, with r²SCAN+rVV10, the best at each charge that the defect held. A relaxation stops, often at its first step in the second functional, once it is predicted to gain under 4 meV more in the first or 8 meV in the second, and that gain is counted. One that runs out of steps may have up to 50 meV left. The size correction (after Kumagai and Oba) uses a static permittivity of 6.0 to 12.3 by axis.", "Only the nearest neighbours are listed, so longer bonds may be left out.", "The remaining notes are on the crystal's structure and ground state.", "Nearly all the compounds of Po from which the hull is built are copies of like elements' compounds, so a missing competing phase is likelier than usual.", "Without spin–orbit coupling, the gap in r²SCAN+rVV10 of a compound of Pb, Bi or Po can be far wider than the real one, as it is in PbTe and Bi₂Te₃.", "With spin–orbit coupling a gap in r²SCAN+rVV10 is usually too narrow, so it needn't be nearer the real one than the gap without."], "caution": "The crystal's structure or ground state is in some doubt; see the notes after the results.", "structure": {"cell": {"a": 7.424, "b": 7.317, "c": 8.154, "beta": 117.71}, "sites": [["Ga", "4e", 0.0341, 0.1999, 0.3983], ["Po", "4e", 0.2063, 0.6379, 0.9322], ["Br", "4e", 0.3195, 0.1153, 0.0833]], "relaxed_in": "r²SCAN+rVV10", "starting_structure": "a guess, made by putting other elements into another crystal's structure, with its cell estimated from like compounds, by learned potentials and a fit to DFT's volumes"}, "values": {"host_band_gap_eV": 2.64, "stable_charges": [0, -1], "further_charges_may_be_stable": true, "transition_levels": [{"charges": "0/-1", "above_valence_band_eV": 0.87, "below_conduction_band_eV": 1.77}]}, "ground_state": {"method": "r²SCAN+rVV10", "program": "our DFT code", "energy_above_hull_meV_per_atom": 20, "magnetic_order": "none"}, "notes_on_the_results": {"notes": ["VASP then ran DD-RSH-CAM on three of the defect's structures and on the perfect cell, with the atoms held. Those are the states that were stable in r²SCAN or might become so, and the hybrid hasn't tested any other charge. The valence-band top is the perfect cell's highest level, moved by r²SCAN's step from its k-point to the true top, and the gap of 2.6 eV is DD-RSH-CAM's by our DFT code. These values leave out spin–orbit coupling, which narrows the ground state's gap by 0.56 eV. DD-RSH-CAM's share of exact exchange falls from 100% at short range to 15% at long range, which is the inverse of the crystal's electronic permittivity, and is half way between at 0.4 Å.", "As the Fermi level rises through the gap, the defect's charge goes from 0 to −1. (0/−1) lies 0.87 eV above the valence-band top and 1.77 eV below the conduction-band bottom. No positive state was found to be stable in the gap (but no starting structure put a second hole into the first one's distortion).", "Counting from the valence-band top, the study from r²SCAN+rVV10's energies, in HSE06's gap of 2.2 eV, has (0/−1) at 0.89 eV. That puts (0/−1) 1.31 eV below HSE06's conduction-band bottom. That study's energy at a charge of 0 isn't plain r²SCAN's, whose self-interaction tends to spread a carrier. The trapped hole's energy is taken from its orbital, as calculated in the same structure without that carrier.", "At a charge of −1, it has 1 Br at 2.45 Å and 3 Po at 2.86 to 2.92 Å, where Ga had 1 Br at 2.37 Å and 3 Po at 2.72 to 2.76 Å. At a charge of 0, with one unpaired electron and 70% of the atoms' spin on one Po, it has 2 Br at 2.44 to 2.61 Å and 2 Po at 2.86 to 2.89 Å, where Ga had 1 Br at 2.37 Å and 3 Po at 2.72 to 2.76 Å (of which 1 Po is now 4.24 Å away), and lies 1.4 Å off the site.", "With self-interaction taken out, the study in r²SCAN traps a hole 0.89 eV from the valence-band top, at a charge of 0. Methods can differ by half an eV or more on such a carrier, even on one structure.", "The remaining notes are on the crystal's structure and ground state.", "The crystal lies 20 meV per atom above another structure of this formula, one built by analogy with a form of GaTeCl, in space group Pnnm."]}, "run_times": {"this_property": ["Our DFT code, r²SCAN DFPT permittivity and Born charges with their ground state (12 atoms, 36 k-points, 360-point k-mesh for the field's response in a reduced basis): 19 min on 16 vCPUs (Intel Xeon).", "Our DFT code, RPA@r²SCAN dielectric matrix at one q-point with its ground state (12 atoms, 2 k-points, 1,636 empty bands, 150 eV screening cutoff): 82 s on 16 vCPUs (Intel Xeon).", "Our DFT code, DD-RSH-CAM single point (12 atoms, 30 k-points): 2.7 min on 16 vCPUs (Intel Xeon).", "Our DFT code, DD-RSH-CAM's screened stand-in single point with band energies (12 atoms, 30 k-points, bands at 2 k-points): 3.8 min on 16 vCPUs (Intel Xeon).", "Our DFT code, r²SCAN single point (12 atoms, 30 k-points): 18 s on 4 vCPUs (Intel Xeon).", "Our DFT code, r²SCAN single point (12 atoms, 5×5×5 k-mesh): 14 s on 16 vCPUs (Intel Xeon).", "Our DFT code, r²SCAN single point with band energies (12 atoms, 30 k-points, bands at 85 k-points): 25 s on 16 vCPUs (Intel Xeon).", "Our DFT code, r²SCAN single point with band energies, 3 runs (12 atoms): from 23 s (30 k-points, bands at 10 k-points) to 44 s (48 k-points, bands at 4 k-points) on 4 vCPUs (Intel Xeon), summing to 1.7 min.", "Our DFT code, HSE06 single point with band energies (12 atoms, 30 k-points, bands at 2 k-points): 3.3 min on 16 vCPUs (Intel Xeon).", "Our DFT code, r²SCAN DFPT Γ-point phonons, permittivity and Born charges with their ground state (12 atoms, 36 k-points, 360-point k-mesh for the field's response in a reduced basis): 26 min on 16 vCPUs (Intel Xeon).", "pydefect, finite-size charge corrections, 18 runs: 1 to 3 s each on 4 vCPUs, summing to 41 s.", "Its runs, timed or not, include those on the perfect crystal, and the semilocal search for the defect's structures."]}}